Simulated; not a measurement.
{"series": "Binding of C₆H₄O₂²⁻, to give Co(II) with n × catecholate, at a net charge of +2 − 2n", "what_changes": "the number of ligands, n", "about": "These values are gathered from the members' own records, and the series may have further members that aren't given here. A pair of members is compared in the methods that have both. The methods disagree on it if two put it in opposite orders, each by more than any stated margin, and it's otherwise too close to tell if one is within that margin. Signs are counted likewise. A percentage is null where the mean size is within the margin. Agreement between methods doesn't show that they're right.", "quantities": [{"quantity": "log₁₀ K of binding, with 12 outer waters", "methods_and_checks": ["Single points in def2-TZVPD and SMD water, with any CCSD(T) in a local approximation (DLPNO) and near its basis limit, on B3LYP-D4's structures and vibrations of the lowest forms that a learned potential proposed, at 25 °C. Any CCSD(T) has ωB97M-V's outer waters. All methods share their arrangements, which scatter by about 6 kJ/mol a solute, so small differences between members may be chance. Against 553 binding constants that were measured, or follow from measured constants, ωB97M-V's values with 12 outer waters were 2.5 powers of ten off on average (50% of their mean size), with a mean error of +1.8. The other methods' average misses were: PBE0-D3(BJ) 3.3, r²SCAN-D4 2.9, CCSD(T) 2.5 (on 131). Between like-charged cases that differ only in the ion or the ligand, the 2741 changes were off by 67% of their measured mean size, and 92% of the 1754 of a power of ten or more had the right sign. Within one oxidation state, the 2708 changes were off by 67% of their measured mean size, and 92% of the 1736 of a power of ten or more had the right sign. The check of ωB97M-V, whose marks were 2 powers of ten, 50% and 85%, was missed."], "members": [{"member": "n = 1", "note": "[Co(H₂O)₆]²⁺ + C₆H₄O₂²⁻ ⇌ [Co(C₆H₄O₂)(H₂O)₄] + 2 H₂O.", "ωB97M-V": 16.3, "PBE0-D3(BJ)": 16.1, "r²SCAN-D4": 15.6}, {"member": "n = 2", "note": "[Co(C₆H₄O₂)(H₂O)₄] + C₆H₄O₂²⁻ ⇌ [Co(C₆H₄O₂)₂]²⁻ + 4 H₂O.", "ωB97M-V": 3.4, "PBE0-D3(BJ)": 6.5, "r²SCAN-D4": 3.3}], "agreement": {"margin": 0.5, "all methods": {"on_each_member's_sign": {"agree": 2, "disagree": 0}, "on_each_pair's_order": {"agree": 1, "disagree": 0}}, "PBE0-D3(BJ) against ωB97M-V": {"on_each_member's_sign": {"agree": 2, "disagree": 0}, "on_each_pair's_order": {"agree": 1, "disagree": 0}, "mean_difference": 1.45, "mean_absolute_difference_as_percent_of_the_mean_size": 16.8, "mean_absolute_difference_in_changes_between_members_as_percent_of_their_mean_size": 25.6}, "r²SCAN-D4 against ωB97M-V": {"on_each_member's_sign": {"agree": 2, "disagree": 0}, "on_each_pair's_order": {"agree": 1, "disagree": 0}, "mean_difference": -0.4, "mean_absolute_difference_as_percent_of_the_mean_size": 4.1, "mean_absolute_difference_in_changes_between_members_as_percent_of_their_mean_size": 4.7}}}, {"quantity": "log₁₀ K of binding, with no outer waters", "methods_and_checks": ["Single points in def2-TZVPD and SMD water, with any CCSD(T) in a local approximation (DLPNO) and near its basis limit, on B3LYP-D4's structures and vibrations of the lowest forms that a learned potential proposed, at 25 °C. Each species' form was chosen by ωB97M-V, allowing for outer waters, and so needn't be its lowest without them, or in another method. Against 553 binding constants that were measured, or follow from measured constants, ωB97M-V's values with no outer waters were 9.3 powers of ten off on average (185% of their mean size), with a mean error of +9.3. The other methods' average misses were: PBE0-D3(BJ) 10.0, r²SCAN-D4 10.1, LC-ωPBE-D3(BJ) 10.4, CCSD(T) 9.1 (on 188). Between like-charged cases that differ only in the ion or the ligand, the 2741 changes were off by 121% of their measured mean size, and 93% of the 1754 of a power of ten or more had the right sign. Within one oxidation state, the 2708 changes were off by 120% of their measured mean size, and 93% of the 1736 of a power of ten or more had the right sign. The check of ωB97M-V, whose marks were 2 powers of ten, 50% and 85%, was missed."], "members": [{"member": "n = 1", "note": "[Co(H₂O)₆]²⁺ + C₆H₄O₂²⁻ ⇌ [Co(C₆H₄O₂)(H₂O)₄] + 2 H₂O.", "ωB97M-V": 23.9, "PBE0-D3(BJ)": 23.8, "r²SCAN-D4": 24.7, "LC-ωPBE-D3(BJ)": 24.8}, {"member": "n = 2", "note": "[Co(C₆H₄O₂)(H₂O)₄] + C₆H₄O₂²⁻ ⇌ [Co(C₆H₄O₂)₂]²⁻ + 4 H₂O.", "ωB97M-V": 21.2, "PBE0-D3(BJ)": 22.5, "r²SCAN-D4": 21.1, "LC-ωPBE-D3(BJ)": 24.2}], "agreement": {"margin": 0.5, "all methods": {"on_each_member's_sign": {"agree": 2, "disagree": 0}, "on_each_pair's_order": {"agree": 1, "disagree": 0}}, "PBE0-D3(BJ) against ωB97M-V": {"on_each_member's_sign": {"agree": 2, "disagree": 0}, "on_each_pair's_order": {"agree": 1, "disagree": 0}, "mean_difference": 0.6, "mean_absolute_difference_as_percent_of_the_mean_size": 3.1, "mean_absolute_difference_in_changes_between_members_as_percent_of_their_mean_size": 51.9}, "r²SCAN-D4 against ωB97M-V": {"on_each_member's_sign": {"agree": 2, "disagree": 0}, "on_each_pair's_order": {"agree": 1, "disagree": 0}, "mean_difference": 0.35, "mean_absolute_difference_as_percent_of_the_mean_size": 2.0, "mean_absolute_difference_in_changes_between_members_as_percent_of_their_mean_size": 33.3}, "LC-ωPBE-D3(BJ) against ωB97M-V": {"on_each_member's_sign": {"agree": 2, "disagree": 0}, "on_each_pair's_order": {"agree": 1, "disagree": 0}, "mean_difference": 1.95, "mean_absolute_difference_as_percent_of_the_mean_size": 8.6, "mean_absolute_difference_in_changes_between_members_as_percent_of_their_mean_size": 77.8}}}, {"quantity": "the product's shortest bond from the centre to that ligand, in Å", "methods_and_checks": ["B3LYP-D4 in C-PCM water, with no outer waters. Each species' form was chosen by ωB97M-V, allowing for outer waters, and so needn't be its lowest without them, or in another method."], "members": [{"member": "n = 1", "note": "In [Co(C₆H₄O₂)(H₂O)₄].", "B3LYP-D4": 2.014}, {"member": "n = 2", "note": "In [Co(C₆H₄O₂)₂]²⁻.", "B3LYP-D4": 1.986}]}]}